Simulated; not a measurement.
{"formula": "TiAu9", "space_group": "C2/m", "property": "Mössbauer parameters", "of": {"nucleus": "197Au"}, "method": {"name": "r²SCAN", "program": "dft", "known_error": "Those of linear gold(I) were 11 to 38% too small, and those of square-planar gold(III) up to 1.9 mm/s off, most of all where the measured one is near zero."}, "notes": ["Spin–orbit coupling is left out, which can move the gradients at and beside Au. In our tests it moved some heavy elements' by next to nothing, and Bi's in Bi₂Se₃ by over half.", "Where the asymmetry is near 1, the signs and Vzz's axis say little."], "values": {"sites": {"Au1": {"isomer_shift_mm_per_s": null, "quadrupole_splitting_mm_per_s": -0.25, "Vzz_1e21_V_per_m2": -2.36, "asymmetry": 0.1, "Vzz_axis": "at 49° to its shortest bond (to Au)"}, "Au2": {"isomer_shift_mm_per_s": null, "quadrupole_splitting_mm_per_s": 0.56, "Vzz_1e21_V_per_m2": 5.21, "asymmetry": 0.3, "Vzz_axis": "at 69° to its shortest bond (to Au)"}, "Au3": {"isomer_shift_mm_per_s": null, "quadrupole_splitting_mm_per_s": 0.24, "Vzz_1e21_V_per_m2": 2.3, "asymmetry": 0.16, "Vzz_axis": "towards a neighbouring Au"}, "Au4": {"isomer_shift_mm_per_s": null, "quadrupole_splitting_mm_per_s": -0.64, "Vzz_1e21_V_per_m2": -5.84, "asymmetry": 0.48, "Vzz_axis": "at 50° to its shortest bond (to Au)"}, "Au5": {"isomer_shift_mm_per_s": null, "quadrupole_splitting_mm_per_s": -0.61, "Vzz_1e21_V_per_m2": -5.21, "asymmetry": 0.84, "Vzz_axis": "at 46° to its shortest bond (to Au)"}}}, "structure": {"cell": {"a": 9.142, "b": 4.068, "c": 9.31, "beta": 91.63}, "sites": [["Ti", "2a", 0, 0, 0], ["Au", "2d", 0, 0.5, 0.5], ["Au", "4i", 0.1022, 0, 0.2935], ["Au", "4i", 0.2, 0, 0.5998], ["Au", "4i", 0.2977, 0, 0.9061], ["Au", "4i", 0.4095, 0, 0.1944]], "relaxed_in": "r²SCAN", "starting_structure": "a guess, made by putting other elements into another crystal's structure, and relaxing or resizing it with learned potentials"}, "ground_state": {"method": "r²SCAN", "program": "dft", "energy_above_hull_meV_per_atom": 19, "magnetic_order": "none"}, "notes_on_the_results": {"notes": ["The parameters are for atoms at rest. Velocities are for the γ ray of 77.3 keV. The splitting has the sign of eQVzz, for the ground level's tabulated quadrupole moment Q of +547 mb (Stone, IAEA, INDC(NDS)-0833, 2021). A site's number counts its element's sites in the structure's order.", "At Au1 the isomer shift comes out as −0.72 mm/s.", "At Au2 the isomer shift comes out as +0.14 mm/s.", "At Au3 the isomer shift comes out as −0.78 mm/s.", "At Au4 the isomer shift comes out as +1.48 mm/s.", "At Au5 the isomer shift comes out as +0.80 mm/s.", "By Löwdin's projections in the DFT code, Au2's d orbitals hold 9.74 electrons, and dxy + dx²−y² − (dxz + dyz)/2 − dz² is +0.03, with z along the axis of Vzz; Au4's d orbitals hold 9.68 electrons, and dxy + dx²−y² − (dxz + dyz)/2 − dz² is −0.04, with z along the axis of Vzz; Au5's d orbitals hold 9.70 electrons, and dxy + dx²−y² − (dxz + dyz)/2 − dz² is −0.03, with z along the axis of Vzz. These counts move charge from anions to cations, so they compare only between sites with like neighbours, and to about 0.03 electron. A positive imbalance makes Vzz more positive, but uneven p orbitals, which aren't counted, often outweigh it.", "The isomer shift is against a source in Pt, from the density at the nucleus by a straight line that is fitted to the measured shifts of 12 sites. It misses those by nearly a fifth of their range, so the shift isn't given as a value."]}, "run_times": {"this_property": ["r²SCAN single point with electric field gradients (10 atoms, 2,430 k-points): 56 s on 16 vCPUs (Intel Xeon).", "r²SCAN single point with electric field gradients on a coarser k-mesh as a check (10 atoms, 1,176 k-points): 46 s on 16 vCPUs (Intel Xeon).", "r²SCAN single point (10 atoms, 576 k-points): 21 s on 16 vCPUs (AMD EPYC).", "Together these used 33 vCPU-minutes."]}}